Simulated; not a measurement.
{"conductor": "NiSi2 (fluorite)", "boundary": "Σ7 (111) twist boundary", "disorientation_deg": 38.2, "series": ["The resistance of grain boundaries in NiSi2 (fluorite): twist on (111)", "The resistance of the Σ7 (111) twist boundary in cubic conductors"], "method": "Landauer transmission at zero bias between two semi-infinite perfect crystals, from plane-wave PAW DFT in our DFT code, in r²SCAN, PBEsol and LAK (the meta-GGA of Lebeda, Aschebrock and Kümmel), all on one structure. The junction's potential comes from a slab of 343 atoms, with about 15 Å or more of each crystal, k-points that span 57 Å or more, Fermi–Dirac occupations at 300 K and no search for lower electronic states. Each crystal's potential comes from a bulk run of its own. The plane waves fade out smoothly around 480 eV in r²SCAN, 360 eV in PBEsol and 570 eV in LAK. The conductance per area, G, is averaged over the electrons' energies at 300 K, with the atoms at rest, and is summed over 619 inequivalent k-points in r²SCAN, which the program refined. With G₁ and G₂ the perfect crystals' ballistic conductances, the specific resistance is 1/G − (1/G₁ + 1/G₂)/2, a formula that takes the arriving electrons' directions to be randomised. 1 fΩ m² is 10⁻¹⁵ Ω m². In r²SCAN, PBEsol and LAK we left out the program's second self-consistent run, at 300 K and on refined k-points.", "structure_found_by": "The clean boundary is flat, ordered and at 0 K. 857 trials on interatomic potentials, ranked by the learned potential PET-MAD, proposed its forms, at the crystal's own composition. r²SCAN relaxed the best in a periodic bicrystal, whose boundaries are about 14 Å apart, and this is the lowest that ended soundly, or the simplest that ties with it. It was then set between two perfect crystals at r²SCAN's lattice, which were held at the offset of that bicrystal's grains, and r²SCAN relaxed the 21 Å between them again, in a slab with about 7 Å or more of each.", "tests": "On 15 ordered grain boundaries in 11 conductors, 25 Å of each crystal in the slab changed the resistance by at most 0.5%. Relaxing a region about 10 Å thicker around each of those boundaries changed its resistance by at most 2%. As a second code, SIESTA with TBtrans repeated 200 of our smaller ordered boundaries in PBEsol, on the same structures and by the same formula. Of those, 95 had a guest, and 183 were drawn at random. It gave no result on 2 more. Our DFT code's whole resistance differed from SIESTA's by a median 1.3%, and by at most 20%.", "lab_check": "We found no usable measurement of the resistance of a boundary or fault in such a compound. On elemental metals' clean boundaries this method missed its lab check, as in earlier studies, since real polycrystals resisted up to several times as much.", "results": {"r²SCAN": {"specific_resistance_fOhm_m2": 3.89, "conductance_per_fOhm_m2": 0.1773, "perfect_crystal's_ballistic_conductance_per_fOhm_m2": 0.572, "percent_of_channels_reflected": 69.0, "percent_that_must_reflect_for_want_of_a_channel_at_the_same_wavevector_of_this_cell": 4.0, "program's_estimate_of_the_k_sum's_error_in_the_conductance_percent": 1.0}, "PBEsol": {"specific_resistance_fOhm_m2": 3.5, "conductance_per_fOhm_m2": 0.1949, "perfect_crystal's_ballistic_conductance_per_fOhm_m2": 0.612, "percent_of_channels_reflected": 68.2, "percent_that_must_reflect_for_want_of_a_channel_at_the_same_wavevector_of_this_cell": 4.0, "program's_estimate_of_the_k_sum's_error_in_the_conductance_percent": 1.0}, "LAK": {"specific_resistance_fOhm_m2": 4.1, "conductance_per_fOhm_m2": 0.1691, "perfect_crystal's_ballistic_conductance_per_fOhm_m2": 0.551, "percent_of_channels_reflected": 69.3, "percent_that_must_reflect_for_want_of_a_channel_at_the_same_wavevector_of_this_cell": 5.0, "program's_estimate_of_the_k_sum's_error_in_the_conductance_percent": 1.0}}, "range_across_methods_as_percent_of_their_mean": 15.7, "resistivity_that_one_such_boundary_across_a_line_every_10_nm_would_add_uOhm_cm": {"r²SCAN": 38.9, "PBEsol": 35.0, "LAK": 41.0}, "copper_calculated_likewise": {"boundary": "Σ5 (210)[001] symmetric tilt boundary", "specific_resistance_fOhm_m2": {"r²SCAN": 0.142, "PBEsol": 0.14, "LAK": 0.146}, "this_boundary's_over_that": {"r²SCAN": 27, "PBEsol": 25, "LAK": 28}}, "the_boundary": {"about": "In r²SCAN, for the clean boundary in the periodic bicrystal. A bond joins unlike atoms within 2.92 Å. An atom is disturbed if its neighbours lie, as a root mean square, over a tenth of the shortest bond from their places in either grain.", "lattice_constants_A": [5.386, 5.386, 5.386], "energy_J_m2": 0.797, "excess_volume_A3_per_A2": 0.33, "repeat's_area_A2": 87.9, "the_boundary's_plane_is": "no mirror or glide plane", "disturbed_atoms_per_nm2": 47.8, "net_bonds_missing_per_nm2": 9.1, "shortest_distances_A": {"bicrystal": {"Ni–Ni": 3.61, "Ni–Si": 2.19, "Si–Si": 2.33}, "bulk": {"Ni–Ni": 3.81, "Ni–Si": 2.33, "Si–Si": 2.69}}}, "its_electrons": {"method": "r²SCAN", "percent_reflected_at_0.15_eV_below_the_Fermi_level_at_it_and_0.15_eV_above": [66, 69, 71], "least_and_most_Bader_charge_e": {"between_the_crystals": {"Si": [0.29, 0.62], "Ni": [-1.06, -0.78]}, "in_the_lower_crystal": {"Si": 0.49, "Ni": -0.99}}}, "structure": {"repeat_in_the_plane_A": [[10.0765, 0.0, 0.0], [5.0382, 8.7265, 0.0]], "lower_crystal": {"fills_the_heights_below_A": 4.831, "vectors_A": [[0.7197, -3.7399, 0.0], [3.5987, -1.2466, 0.0], [1.4395, -1.6622, 3.1097]], "atoms_A": [["Ni", 6.838, 2.286, 0.166], ["Si", 6.838, 2.286, 2.498], ["Si", 6.838, 2.286, 7.163]]}, "atoms_between_A": [["Si", 8.274, 0.628, 5.603], ["Si", 6.828, 8.105, 5.609], ["Si", 10.445, 6.854, 5.603], ["Si", 3.961, 5.597, 5.609], ["Si", 7.567, 4.368, 5.609], ["Si", 11.157, 3.114, 5.615], ["Si", 4.675, 1.861, 5.603], ["Ni", 4.657, 7.684, 6.377], ["Ni", 8.288, 6.459, 6.377], ["Ni", 11.882, 5.19, 6.401], ["Ni", 5.412, 3.926, 6.377], ["Ni", 8.997, 2.704, 6.402], ["Ni", 2.516, 1.448, 6.402], ["Ni", 6.119, 0.205, 6.376], ["Si", 6.841, 2.265, 7.181], ["Si", 10.428, 1.026, 7.161], ["Si", 9.012, 8.526, 7.181], ["Si", 12.581, 7.276, 7.181], ["Si", 6.119, 6.023, 7.108], ["Si", 9.714, 4.789, 7.161], ["Si", 3.253, 3.526, 7.16], ["Si", 8.287, 6.466, 8.712], ["Si", 6.12, 0.203, 8.719], ["Si", 5.422, 3.921, 8.712], ["Si", 4.65, 7.675, 8.712], ["Si", 2.52, 1.449, 8.739], ["Si", 11.878, 5.188, 8.738], ["Si", 9.0, 2.697, 8.739], ["Ni", 6.12, 6.02, 9.385], ["Ni", 3.277, 3.528, 9.487], ["Ni", 12.562, 7.27, 9.517], ["Ni", 10.421, 1.002, 9.489], ["Ni", 9.7, 4.805, 9.488], ["Ni", 6.855, 2.247, 9.518], ["Ni", 9.019, 8.543, 9.519], ["Si", 11.158, 3.112, 10.148], ["Si", 3.981, 5.624, 10.233], ["Si", 7.532, 4.366, 10.233], ["Si", 6.846, 8.07, 10.234], ["Si", 8.284, 0.591, 10.35], ["Si", 4.701, 1.881, 10.35], ["Si", 10.414, 6.86, 10.35], ["Si", 6.121, 6.017, 11.756], ["Si", 3.292, 3.566, 11.882], ["Si", 12.562, 7.264, 11.89], ["Si", 10.449, 0.966, 11.884], ["Si", 9.659, 4.795, 11.883], ["Si", 6.859, 2.245, 11.891], ["Si", 9.018, 8.543, 11.892], ["Ni", 11.159, 3.109, 12.344], ["Ni", 3.986, 5.68, 12.477], ["Ni", 7.481, 4.336, 12.477], ["Ni", 6.896, 8.034, 12.479], ["Ni", 8.305, 0.562, 12.695], ["Ni", 4.714, 1.911, 12.695], ["Ni", 10.383, 6.854, 12.696], ["Si", 9.026, 2.737, 13.22], ["Si", 11.906, 5.142, 13.222], ["Si", 2.471, 1.447, 13.221], ["Si", 6.121, 0.201, 13.392], ["Si", 4.855, 7.623, 13.522], ["Si", 8.148, 6.309, 13.521], ["Si", 5.361, 4.117, 13.522], ["Si", 13.187, 8.625, 15.131], ["Si", 5.364, 2.092, 15.132], ["Si", 9.894, 7.312, 15.131], ["Si", 6.123, 6.007, 15.257], ["Si", 9.028, 3.468, 15.428], ["Si", 12.546, 4.764, 15.427], ["Si", 1.835, 1.068, 15.427], ["Ni", 8.308, 5.644, 15.959], ["Ni", 5.348, 8.082, 15.958], ["Ni", 4.714, 4.298, 15.959], ["Ni", 7.483, 1.87, 16.178], ["Ni", 11.935, 6.901, 16.177], ["Ni", 3.989, 0.529, 16.179], ["Ni", 11.161, 3.099, 16.306], ["Si", 6.861, 3.962, 16.758], ["Si", 7.528, 7.67, 16.759], ["Si", 3.981, 6.393, 16.758], ["Si", 9.663, 1.413, 16.767], ["Si", 10.451, 5.241, 16.767], ["Si", 3.294, 2.644, 16.77], ["Si", 6.123, 0.191, 16.9], ["Si", 8.288, 5.616, 18.301], ["Si", 5.381, 8.075, 18.3], ["Si", 4.703, 4.327, 18.301], ["Si", 7.536, 1.841, 18.42], ["Si", 11.888, 6.866, 18.419], ["Si", 3.986, 0.585, 18.42], ["Si", 11.163, 3.097, 18.501], ["Ni", 6.858, 3.961, 19.132], ["Ni", 7.529, 7.664, 19.134], ["Ni", 3.986, 6.393, 19.132], ["Ni", 9.703, 1.403, 19.163], ["Ni", 10.426, 5.207, 19.163], ["Ni", 3.282, 2.68, 19.165], ["Ni", 6.124, 0.188, 19.274], ["Si", 9.003, 3.512, 19.908], ["Si", 1.806, 1.019, 19.908], ["Si", 12.601, 4.759, 19.908], ["Si", 6.124, 6.005, 19.93], ["Si", 9.693, 7.259, 19.94], ["Si", 5.426, 2.288, 19.94], ["Si", 13.331, 8.469, 19.94], ["Si", 6.845, 3.943, 21.472], ["Si", 7.549, 7.658, 21.472], ["Si", 3.98, 6.41, 21.472], ["Si", 9.72, 1.418, 21.492], ["Si", 10.434, 5.183, 21.492], ["Si", 3.26, 2.683, 21.493], ["Si", 6.125, 0.186, 21.551], ["Ni", 9.002, 3.504, 22.241], ["Ni", 1.813, 1.017, 22.242], ["Ni", 12.599, 4.762, 22.242], ["Ni", 6.125, 6.003, 22.274], ["Ni", 9.7, 7.251, 22.275], ["Ni", 5.419, 2.284, 22.275], ["Ni", 13.334, 8.475, 22.275], ["Si", 11.872, 6.83, 23.041], ["Si", 5.415, 8.081, 23.048], ["Si", 3.968, 0.612, 23.041], ["Si", 7.574, 1.84, 23.041], ["Si", 11.164, 3.094, 23.028], ["Si", 4.681, 4.349, 23.048], ["Si", 8.28, 5.578, 23.048], ["Si", 6.126, 6.001, 24.6], ["Si", 9.717, 7.246, 24.605], ["Si", 13.329, 8.488, 24.605], ["Si", 1.807, 1.015, 24.588], ["Si", 5.409, 2.268, 24.605], ["Si", 9.006, 3.508, 24.588], ["Si", 12.604, 4.753, 24.588], ["Ni", 8.283, 5.58, 25.378], ["Ni", 11.881, 6.829, 25.372], ["Ni", 5.412, 8.078, 25.378], ["Ni", 3.967, 0.602, 25.372], ["Ni", 7.569, 1.843, 25.372], ["Ni", 11.164, 3.091, 25.364], ["Ni", 4.684, 4.342, 25.378]], "upper_crystal": {"fills_the_heights_above_A": 25.766, "vectors_A": [[2.879, -2.4933, 0.0], [3.5987, 1.2466, 0.0], [2.1592, -0.4155, 3.1097]], "atoms_A": [["Ni", 6.126, 6.0, 22.268], ["Si", 6.126, 6.0, 24.6], ["Si", 6.126, 6.0, 29.265]]}}, "run_times": ["r²SCAN relaxation between two leads, in our DFT code (238 atoms): 196 s on 32 vCPUs (AMD EPYC).", "r²SCAN transmission in our DFT code (343 atoms): 573 s on one H100.", "PBEsol transmission in our DFT code (343 atoms): 300 s on one H100.", "LAK transmission in our DFT code (343 atoms): 666 s on one H100."]}